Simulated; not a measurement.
{"formula": "CaAg2F8", "space_group": "I422", "property": "dielectric response", "method": {"name": "r²SCAN perturbation theory, at 0 K", "program": "dft", "known_error": "In our tests against measurements, in r²SCAN, electronic permittivities under 5, in transition metals' compounds, were typically 10% off (4 crystals), and static ones under 20 were 4% off (85, mostly measured at room temperature)."}, "notes": ["The indices and the reflectance, at normal incidence, hold well below the gap and above the vibrations, and the polarisability is by Clausius and Mossotti's relation. A single permittivity is a mean over directions, and the single index and the reflectance follow from the mean electronic permittivity. The principal indices are listed lowest first, and the birefringence is their spread.", "Tensors have x along a and y in the plane of a and b, and a Born tensor is that of the atom at its site's listed position, with a row for each direction of the field.", "The listed frequencies are harmonic, at Γ and transverse, with each degenerate set given once. Stability away from Γ wasn't calculated.", "The static permittivity is for a cell that keeps its shape, so it leaves out any part from a piezoelectric strain.", "The remaining notes are on the crystal's structure and ground state.", "In our tests on oxides and fluorides of Cu or Ag that is beyond divalent, the gap in r²SCAN was typically 45 to 65% narrower than HSE06's, which may itself be too wide."], "caution": "The crystal's structure or ground state is in some doubt; see the notes after the results.", "values": {"static_permittivity": 5.21, "electronic_permittivity": 2.74, "ionic_permittivity": 2.46, "refractive_index": 1.66, "principal_refractive_indices": [1.628, 1.628, 1.711], "birefringence": 0.084, "reflectance_below_the_gap": 0.061, "electronic_polarisability_Å3_per_formula_unit": 14.0, "static_permittivity_tensor": [[5.1, 0, 0], [0, 5.1, 0], [0, 0, 5.42]], "electronic_permittivity_tensor": [[2.65, 0, 0], [0, 2.65, 0], [0, 0, 2.93]], "born_charges_e": [{"site": "Ag", "mean": 2.25, "tensor": [[2.3, 0.44, 0], [0.44, 2.3, 0], [0, 0, 2.16]]}, {"site": "Ca", "mean": 2.76, "tensor": [[2.49, 0, 0], [0, 2.49, 0], [0, 0, 3.29]]}, {"site": "F", "mean": -0.91, "tensor": [[-1.07, 0.14, 0.56], [0.27, -0.71, -0.23], [0.56, -0.14, -0.95]]}], "infrared_active_frequencies_cm-1": [82, 118, 175, 185, 194, 218, 254, 261, 285, 482, 572, 576], "permittivity_that_each_adds": [0.0, 0.42, 0.04, 0.23, 0.21, 0.02, 0.27, 0.42, 0.47, 0.01, 0.21, 0.16], "other_optical_frequencies_cm-1": [48, 149, 197, 235, 247, 263, 280, 528, 535, 568], "highest_polar_longitudinal_frequency_cm-1": 626}, "structure": {"cell": {"a": 5.5, "c": 10.569}, "sites": [["Ag", "4d", 0, 0.5, 0.25], ["Ca", "2a", 0, 0, 0], ["F", "16k", 0.1873, 0.3293, 0.6243]], "relaxed_in": "r²SCAN", "starting_structure": "a calculated one from the Open Quantum Materials Database"}, "ground_state": {"method": "r²SCAN", "program": "dft", "energy_above_hull_meV_per_atom": 6, "magnetic_order": "none"}, "notes_on_the_results": {"notes": ["Of the 2.46 that the ions add to the mean permittivity, 0.47 comes from the vibration at 285 cm⁻¹ (kinetic energy 74% F and 21% Ca), 0.42 from that at 118 cm⁻¹ (75% Ag and 24% F) and 0.42 from that at 261 cm⁻¹ (51% F and 46% Ca). The polar vibrations' mean frequency, weighted by what each adds and taken over inverse squares, is 200 cm⁻¹.", "The lowest optical vibration's kinetic energy is 51% Ag and 49% F, and the highest one's 70% F and 30% Ag.", "The remaining notes are on the crystal's structure and ground state.", "The crystal lies 6 meV per atom above another structure of this formula, one built by analogy with a form of HgAu₂F₈, in space group P4/mcc."]}, "run_times": {"this_property": ["r²SCAN DFPT Γ-point phonons, permittivity and Born charges with their ground state (11 atoms, 5×5×5 k-mesh, further k-points of its own for the field's response): 24 s on 16 vCPUs (AMD EPYC)."]}}